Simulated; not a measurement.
{"formula": "BaAg6P2", "space_group": "P4/mmm", "property": "electric field gradients and quadrupole couplings", "method": {"name": "r²SCAN", "program": "dft", "known_error": "In our tests on 74 crystals, 83 quadrupole couplings of various elements lay typically 10% from the measured ones, and within 25% four times in five, though small ones can be far off."}, "notes": ["The gradients are for atoms at rest. Vzz is the tensor's principal value of largest size. A coupling is the size of eQVzz/h, for the isotope's tabulated quadrupole moment Q (Stone, IAEA, INDC(NDS)-0833, 2021). A site's number counts its element's sites in the structure's order."], "caution": "Some of these results are doubtful; see the notes after them.", "structure": {"cell": {"a": 4.342, "c": 9.664}, "sites": [["Ba", "1a", 0, 0, 0], ["Ag", "1b", 0, 0, 0.5], ["Ag", "1d", 0.5, 0.5, 0.5], ["Ag", "4i", 0, 0.5, 0.303], ["P", "2h", 0.5, 0.5, 0.1655]], "relaxed_in": "r²SCAN", "starting_structure": "a calculated one from the Open Quantum Materials Database"}, "values": {"sites": {"Ba": {"Vzz_1e21_V_per_m2": 0.68, "asymmetry": 0.0, "Vzz_axis": "along c", "isotope": "137Ba", "quadrupole_coupling_size_MHz": 3.89, "highest_NQR_line_MHz": 1.94}, "Ag1": {"Vzz_1e21_V_per_m2": 2.88, "asymmetry": 0.0}, "Ag2": {"Vzz_1e21_V_per_m2": -0.39, "asymmetry": 0.0}, "Ag3": {"Vzz_1e21_V_per_m2": -9.25, "asymmetry": 0.83}, "P": {"Vzz_1e21_V_per_m2": 7.27, "asymmetry": 0.0}}}, "ground_state": {"method": "r²SCAN", "program": "dft", "energy_above_hull_meV_per_atom": 59, "magnetic_order": "none"}, "notes_on_the_results": {"notes": ["At Ag1, Ag2, Ag3 and P, a coarser mesh of k-points may change the gradient by up to a quarter, or by 0.04 × 10²¹ V/m² where it is small.", "Where the asymmetry is near 1, Vzz's sign and axis say little."]}, "run_times": {"this_property": ["r²SCAN single point with electric field gradients (9 atoms, 2,250 k-points): 16 s on 16 vCPUs (AMD EPYC).", "r²SCAN single point with electric field gradients (9 atoms, 1,024 k-points): 27 s on 4 vCPUs (AMD EPYC).", "Together these used 6.1 vCPU-minutes."]}}